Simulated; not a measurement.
{"series": "Core levels after adsorption of aldehydes and ketones on α-cristobalite SiO₂(101) with 2.4 OSiMe₃ and 2.4 OH per nm²", "what_changes": "the groups on the carbonyl", "about": "These values are gathered from the members' own records, and the series may have further members that aren't given here. A pair of members is compared in the methods that have both. The methods disagree on it if two put it in opposite orders, each by more than any stated margin, and it's otherwise too close to tell if one is within that margin. Signs are counted likewise. A percentage is null where the mean size is within the margin. Agreement between methods doesn't show that they're right.", "quantities": [{"quantity": "O 1s binding energy from the clean face's vacuum level, in eV", "methods_and_checks": ["Plane-wave PAW DFT in VASP 6.6.1, as the difference of total energies with and without a core hole, corrected on a surface for the hole's periodic images. Each functional takes the same structure, which r²SCAN+rVV10 in our DFT code relaxed, mostly from a learned potential's proposal. Each element's binding energies are tied to one measured line, so the functionals' agreement on their size shows little, and it's their changes between members that test them. The runs have a frozen core, and on our test molecules r²SCAN's 2p shifts of Al, Si, P and S were on average 6 to 7% larger than all-electron PySCF's, by up to 0.6 eV, and some metals' were off by as large a share or more. A small shift whose initial- and final-state parts nearly cancel can be off by a larger one. A member with unlike atoms of an element gives the sort that its note names. Unless the quantity names an element, that atom can be of another element from one member to the next, as the one that binds comes first. Outside metals each face has its own zero, its vacuum level, so a change of binding energy between faces includes that of their potentials, and spectra wouldn't show it as it stands. Members can differ in their site and coverage, and their own records have the known errors."], "members": [{"member": "butanal", "note": "1s of O in butanal (which has no bond to the surface), bonded to C; its own record has a doubt; its sort is unchecked against measurements. Its energy was slow to settle, probably as electrons drifted into a level that the hole pulls down, so every functional's value may include some or all of that transfer.", "HSE06": 537.49, "PBEsol": 537.52}, {"member": "benzaldehyde", "note": "1s of O in benzaldehyde (which has no bond to the surface), bonded to C; its sort is unchecked against measurements", "r²SCAN": 537.09, "HSE06": 537.06, "PBEsol": 537.16}]}, {"quantity": "shift of the named atom's line from the free molecule's, in eV", "methods_and_checks": ["Plane-wave PAW DFT in VASP 6.6.1, as the difference of total energies with and without a core hole, corrected on a surface for the hole's periodic images. Each functional takes the same structure, which r²SCAN+rVV10 in our DFT code relaxed, mostly from a learned potential's proposal. Each element's binding energies are tied to one measured line, so the functionals' agreement on their size shows little, and it's their changes between members that test them. The runs have a frozen core, and on our test molecules r²SCAN's 2p shifts of Al, Si, P and S were on average 6 to 7% larger than all-electron PySCF's, by up to 0.6 eV, and some metals' were off by as large a share or more. A small shift whose initial- and final-state parts nearly cancel can be off by a larger one. A member with unlike atoms of an element gives the sort that its note names. Unless the quantity names an element, that atom can be of another element from one member to the next, as the one that binds comes first. Outside metals each face has its own zero, its vacuum level, so a change of binding energy between faces includes that of their potentials, and spectra wouldn't show it as it stands. Members can differ in their site and coverage, and their own records have the known errors."], "members": [{"member": "butanal", "note": "1s of O in butanal (which has no bond to the surface), bonded to C; counted from free butanal's O bonded to C; its own record has a doubt; its sort is unchecked against measurements. Its energy was slow to settle, probably as electrons drifted into a level that the hole pulls down, so every functional's value may include some or all of that transfer.", "PBEsol": -0.77}, {"member": "benzaldehyde", "note": "1s of O in benzaldehyde (which has no bond to the surface), bonded to C; counted from free benzaldehyde's O bonded to C; its sort is unchecked against measurements", "r²SCAN": -0.3, "HSE06": -0.34, "PBEsol": -0.34}]}, {"quantity": "C 1s binding energy from the clean face's vacuum level, in eV", "methods_and_checks": ["Plane-wave PAW DFT in VASP 6.6.1, as the difference of total energies with and without a core hole, corrected on a surface for the hole's periodic images. Each functional takes the same structure, which r²SCAN+rVV10 in our DFT code relaxed, mostly from a learned potential's proposal. Each element's binding energies are tied to one measured line, so the functionals' agreement on their size shows little, and it's their changes between members that test them. The runs have a frozen core, and on our test molecules r²SCAN's 2p shifts of Al, Si, P and S were on average 6 to 7% larger than all-electron PySCF's, by up to 0.6 eV, and some metals' were off by as large a share or more. A small shift whose initial- and final-state parts nearly cancel can be off by a larger one. A member with unlike atoms of an element gives the sort that its note names. Unless the quantity names an element, that atom can be of another element from one member to the next, as the one that binds comes first. Outside metals each face has its own zero, its vacuum level, so a change of binding energy between faces includes that of their potentials, and spectra wouldn't show it as it stands. Members can differ in their site and coverage, and their own records have the known errors."], "members": [{"member": "butanal", "note": "1s of C in butanal (which has no bond to the surface), bonded to H, O and C; its own record has a doubt; its sort is unchecked against measurements. Its energy was slow to settle, probably as electrons drifted into a level that the hole pulls down, so every functional's value may include some or all of that transfer.", "HSE06": 292.97, "PBEsol": 292.65}, {"member": "benzaldehyde", "note": "1s of C in benzaldehyde (which has no bond to the surface), bonded to H, O and C; its own record has a doubt; its sort is unchecked against measurements. Its energy was slow to settle, probably as electrons drifted into a level that the hole pulls down, so every functional's value may include some or all of that transfer.", "HSE06": 292.61, "PBEsol": 292.28}]}]}